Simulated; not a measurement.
{"formula": "K2HgZrI6", "space_group": "R3", "property": "relaxed structure and formation energy", "method": {"name": "r²SCAN+rVV10", "program": "our DFT code"}, "notes": ["The values with spin–orbit coupling rest on a further run, with no atom moved. All the others leave it out. In our tests on six compounds, our DFT code and VASP differed by 0.01 eV per atom on average in the coupling's effect on the formation energy.", "The hull is built from a list of measured and predicted phases of these elements, in the same method. Most of those were relaxed by a learned potential and then loosely by DFT, which in a few left the potential's cell as it was.", "In our tests the cohesive energies of 22 transition metals missed by 0.4 eV per atom on average, and a compound carries its elements' errors in proportion.", "A label such as K1 counts that element's sites, in the structure's order.", "Our list of phases has no other structure of this formula, so none was compared.", "The gap of a halide in r²SCAN+rVV10 is typically 25 to 35% too narrow, by our tests."], "caution": "Some of these results are doubtful; see the notes after them.", "structure": {"cell": {"a": 8.838, "c": 19.234}, "sites": [["K", "3a", 0, 0, 0], ["K", "3a", 0, 0, 0.4455], ["Hg", "3a", 0, 0, 0.1991], ["Zr", "3a", 0, 0, 0.6793], ["I", "9b", -0.0013, 0.7351, 0.593], ["I", "9b", 0.052, 0.4186, 0.4326]], "relaxed_in": "r²SCAN+rVV10", "before_relaxation": {"source": "a calculated one from the Alexandria database", "space_group": "R3", "cell": {"a": 8.668, "c": 23.469}, "sites": [["K", "3a", 0, 0, 0], ["K", "3a", 0, 0, 0.4745], ["Hg", "3a", 0, 0, 0.1694], ["Zr", "3a", 0, 0, 0.6637], ["I", "9b", 0.0114, 0.7348, 0.5921], ["I", "9b", 0.0634, 0.3937, 0.4022]]}}, "values": {"formation_energy_eV_per_atom": -1.139, "energy_above_hull_meV_per_atom": 99, "cohesive_energy_eV_per_atom": 2.87, "band_gap_eV": 1.39, "gap_is_direct": true, "least_direct_gap_eV": 1.39, "density_g_per_cm3": 4.33, "volume_Å3_per_atom": 43.37, "magnetic_order": "none", "formation_energy_with_spin_orbit_eV_per_atom": -1.118, "band_gap_with_spin_orbit_eV": 1.36, "least_direct_gap_with_spin_orbit_eV": 1.36, "dimensions_of_bonding": 3, "is_polar": true, "nearest_neighbours_Å": {"Zr–I": 2.86, "Hg–I": 3.49, "K–I": 3.5}, "neighbours": {"K1": "6 I (3 at 3.59 and 3 at 3.64 Å) and 1 Hg at 3.83 Å", "K2": "6 I (3 at 3.50 and 3 at 3.68 Å)", "Hg": "6 I (3 at 3.49 and 3 at 3.65 Å) and 1 K at 3.83 Å [HgI₆ octahedron, angles 75 to 109°]", "Zr": "6 I (3 at 2.86 and 3 at 2.88 Å) [ZrI₆ octahedron, angles 87 to 94°]", "I1": "1 Zr at 2.86 Å, 1 Hg at 3.49 Å and 2 K at 3.59 and 3.68 Å", "I2": "1 Zr at 2.88 Å, 2 K at 3.50 and 3.64 Å and 1 Hg at 3.65 Å"}, "lowest_mixture_of_other_formulas": [{"formula": "K2ZrI6", "space_group": "P2_1/c", "share_of_atoms": 0.9, "formation_energy_eV_per_atom": -1.375, "structure_is_from": "Alexandria"}, {"formula": "Hg", "share_of_atoms": 0.1}], "energy_above_that_mixture_meV_per_atom": 99}, "notes_on_the_results": {"notes": ["DFT reaches this structure both by itself and after a learned potential has taken the relaxation's first steps. No distortion of lower symmetry was looked for, except any that an order of spins or orbitals brings, so the crystal may be unstable against one.", "The crystal's relaxation moved far from the starting structure.", "Through its 6 I, Hg shares corners with 6 Zr. Through its 6 I, Zr shares corners with 6 Hg. That count leaves out K.", "The formation energy is relative to bcc K, solid Hg, ω-Zr (lower in r²SCAN+rVV10 than its usual form) and solid I₂.", "No moments survive from a start with parallel spins.", "The band gap is direct, at the zone-boundary point k = (0, 0, 1.5). The valence bands are as high at a point near k = (0, 0, 0.99), to within 0.01 eV. Here k is in the reciprocal axes of the conventional cell."], "on_the_method": {"known_error": "On compounds with a large volume per atom in our tests, it missed measured formation enthalpies by 0.06 eV per atom and volumes by 1.7% on average. Its competing phases and elements may have used any of our builds. Put on one zero, their energies agreed within 0.13 meV per atom in nine of ten, but about one magnetic run in fifty ended in another state."}}, "run_times": {"relaxation_and_ground_state": ["The learned potential PET-MAD, first guess at the structure, which DFT may not use (10 atoms): 16 s on 4 vCPUs (AMD EPYC).", "Our DFT code, r²SCAN+rVV10 single point, 3 runs (10 atoms): from 11 s (16 k-points) to 29 s (25 k-points, spin-polarised) on 4 vCPUs (Intel Xeon), summing to 69 s.", "Our DFT code, r²SCAN+rVV10 relaxation, 3 runs (10 atoms): from 7 s (3×3×3 k-mesh, 2 steps) to 31 s (3×3×3 k-mesh, 11 steps) on 16 vCPUs (Intel Xeon), summing to 55 s.", "Our DFT code, r²SCAN+rVV10 relaxation, 2 runs (10 atoms, 16 k-points): 12 s (2 steps) and 46 s (11 steps) on 4 vCPUs (Intel Xeon).", "Our DFT code, r²SCAN+rVV10 single point with band energies, 2 runs (10 atoms, 3×3×3 k-mesh): 13 s (bands at 40 k-points) and 15 s (bands at 43 k-points) on 16 vCPUs (Intel Xeon).", "Our DFT code, r²SCAN+rVV10 single point with band energies (10 atoms, 3×3×3 k-mesh, bands at 7 k-points): 16 s on 4 vCPUs (Intel Xeon).", "Our DFT code, r²SCAN+rVV10+SOC single point with band energies (10 atoms, 16 k-points, bands at 8 k-points): 14 s on 16 vCPUs (Intel Xeon).", "Together these used 36 vCPU-minutes."]}}